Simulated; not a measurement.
{"formula": "MnTiTe3", "space_group": "R-3", "property": "altermagnetism and spin splitting", "method": {"name": "r²SCAN+rVV10", "program": "dft", "known_error": "Its classing of a given order agreed with a second analysis for all 137 antiferromagnets in our tests, so it is as sure as the calculated order and structure."}, "notes": ["These values belong to the calculated collinear order, which may well not be the real one, and another order would have others.", "The values leave out spin–orbit coupling.", "The remaining notes are on the crystal's structure and ground state.", "r²SCAN+rVV10 can give a metal moments that are too large, or that the real one lacks, and can choose the wrong order."], "caution": "The crystal's structure or ground state is in some doubt; see the notes after the results.", "structure": {"cell": {"a": 6.951, "c": 18.878}, "sites": [["Mn", "6c", 0, 0, 0.1602], ["Ti", "6c", 0, 0, 0.3315], ["Te", "18f", 0.0088, 0.3333, 0.2508]], "relaxed_in": "r²SCAN+rVV10", "starting_structure": "a calculated one from the Alexandria database"}, "values": {"is_altermagnet": false, "largest_spin_moment_within_a_sphere_μB": 4.21}, "ground_state": {"method": "r²SCAN+rVV10", "program": "dft", "energy_above_hull_meV_per_atom": 66, "magnetic_order": "antiferromagnetic"}, "notes_on_the_results": {"notes": ["In the calculated order, spins are opposed in all of the Mn–Mn pairs at 4.02 Å. The real crystal's pattern can be another.", "It isn't an altermagnet, since an inversion takes one spin's atoms to the other's, which makes the two spins' bands the same at every k-point. None of the orders that were searched is one.", "The remaining notes are on the crystal's structure and ground state.", "The Mn and Ti ions lie on a symmetry axis and, by a rough count from the net moment, may have their d level partly filled, and no run started from a Jahn–Teller distortion that alternates from ion to ion. So r²SCAN+rVV10 could have missed a gap that needs such a distortion, or an order of the orbitals or charges.", "The ground state's bands, in r²SCAN+rVV10, touch or overlap only slightly, and that functional can close a real gap.", "Spin–orbit coupling takes the ground state's density of states at the Fermi level from 0.09 to 0.28 per eV per atom."]}}